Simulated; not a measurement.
{"material": "amorphous Y₀.₆Zn₀.₄O₁.₃ on InAs", "family": "amorphous insulators on silicon, germanium and other cubic channels", "design": {"channel": "InAs", "host": "Y", "guest": "Zn", "share": 0.4, "nitrogen": 0}, "what": "one periodic stack of amorphous Y₀.₆Zn₀.₄O₁.₃ and InAs(001), with two interfaces", "formula": "In48Y42Zn28As40O103", "method": "A stack is periodic, with two abrupt interfaces on InAs(001), and has no native oxide, interlayer, hydrogen or fixed charge. Both of the channel's faces end in In. The insulator has just enough extra anions to take the electrons of the faces' cut bonds. The insulator was melted and quenched between the faces by the learned potential PET-MAD, with every mass set to 25 u, under restraints that keep the channel whole, its back bonds free of anions, the anions apart and the film unpolarised. Then r²SCAN relaxed it for up to about eight steps at one k-point, with the channel's inner planes held, and lined up the two sides by the potentials at their atoms. The insulator's edges are medians over 6 cells of the glass alone, which PET-MAD quenched and r²SCAN relaxed. They are from PBE0 with 1/ε∞ of exact exchange, in one snapshot of PET-MAD's zero-point and 300 K vibrations. The channel's edges are HSE06's at r²SCAN's lattice, with the valence edge raised as spin–orbit coupling raises r²SCAN's. The code is our DFT code, but for the channel's lattice and spin–orbit shift and the glass's ε∞, which are VASP's.", "check_against_measurements": {"summary": "This method failed its check, against internal photoemission from one group on 12 channels and photoemission from seven groups on silicon. Between channels, a change in the insulator's conduction edge over the channel's valence edge was 0.68 eV off (root mean square), where 0.5 was allowed and predicting no change gives 0.70. A change of insulator was 0.69 eV off for electrons, against 0.64, and 0.87 for holes, against 0.92. Without silica, both were about twice as far off as predicting no change. Against internal photoemission, the conduction edges of insulators other than silica lay 0.5 eV too low on silicon, on average, and 0.5 eV too high on germanium. Barriers for holes were 0.7 eV too high on average, and Al₂O₃'s and HfO₂'s on silicon 0.9 to 2.3 eV too high. Nine of the alloy channels weren't compared, SiGe among them. The channel's gap, which the barrier for electrons subtracts, is unchecked, as are the density, the permittivity and the bonds.", "properties": {}}, "caveats": ["The potential feels no long-range field, and it sets where the ions near the interface end up, and so the interface's dipole. Melting eight pairs again in r²SCAN moved their mean barriers by up to 0.7 eV, and the standard errors leave that out.", "A stack has a gap if r²SCAN gives it over 0.3 eV at its one k-point. The others are averaged in, and the mean is unsound if they are the majority.", "By our own rule, a cell is partly crystallised if its cations' strongest Bragg peak is over half a perfect crystal's. Glassy ones have 0.15 to 0.4 of it, and some lie between.", "The hybrid's gaps of these glasses can miss those of real films by about 2 eV either way. Silica's is 9.9 eV against a measured 8.9 (Afanas'ev and Stesmans, 2000)."], "this_stack": {"electron_barrier_ev": 2.751, "hole_barrier_ev": 1.784, "r2scan_gap_at_one_k_point_ev": 1.236}, "mean_of_all_stacks": {"electron_barrier_ev": 2.36, "hole_barrier_ev": 2.172, "percent_with_a_gap": 100.0}, "partly_crystallised": false, "strongest_bragg_peak_of_the_cations": 0.211, "mean_atom_of_the_channel_faces": {"bonds_to_insulator_anions": 2.25, "bonds_to_insulator_cations": 0.312, "bonds_along_the_face": 0.0, "share_with_under_four_bonds": 0.0}, "largest_force_left_ev_angstrom": 0.084, "quench_ps": 14.7, "structure_from_learned_potential": {"lattice_angstrom": [[12.219, 0.0, 0.0], [0.0, 12.219, 0.0], [0.0, 0.0, 34.312]], "sites_fractional": [["In", 0.981, 0.9732, 0.4406], ["In", 0.2814, 0.2814, 0.4482], ["In", 0.9852, 0.4948, 0.4367], ["In", 0.3108, 0.7784, 0.4603], ["In", 0.4851, 0.002, 0.4331], ["In", 0.7581, 0.2473, 0.4557], ["In", 0.4957, 0.4945, 0.436], ["In", 0.7786, 0.7581, 0.4596], ["As", 0.129, 0.371, 0.4021], ["As", 0.3671, 0.1423, 0.3965], ["As", 0.1418, 0.8682, 0.4053], ["As", 0.3688, 0.6354, 0.4021], ["As", 0.6336, 0.363, 0.401], ["As", 0.8671, 0.1224, 0.4034], ["As", 0.6307, 0.8648, 0.4043], ["As", 0.8667, 0.6373, 0.4009], ["In", 0.9975, 0.2443, 0.357], ["In", 0.2441, 0.9971, 0.356], ["In", 0.0078, 0.7564, 0.3575], ["In", 0.2508, 0.5042, 0.3564], ["In", 0.506, 0.2552, 0.3538], ["In", 0.7443, 0.9951, 0.3568], ["In", 0.5019, 0.75, 0.3567], ["In", 0.7481, 0.4991, 0.3566], ["As", 0.125, 0.125, 0.3116], ["As", 0.375, 0.375, 0.3116], ["As", 0.125, 0.625, 0.3116], ["As", 0.375, 0.875, 0.3116], ["As", 0.625, 0.125, 0.3116], ["As", 0.875, 0.375, 0.3116], ["As", 0.625, 0.625, 0.3116], ["As", 0.875, 0.875, 0.3116], ["In", 0.0, 0.0, 0.2671], ["In", 0.25, 0.25, 0.2671], ["In", 0.0, 0.5, 0.2671], ["In", 0.25, 0.75, 0.2671], ["In", 0.5, 0.0, 0.2671], ["In", 0.75, 0.25, 0.2671], ["In", 0.5, 0.5, 0.2671], ["In", 0.75, 0.75, 0.2671], ["As", 0.125, 0.375, 0.2226], ["As", 0.375, 0.125, 0.2226], ["As", 0.125, 0.875, 0.2226], ["As", 0.375, 0.625, 0.2226], ["As", 0.625, 0.375, 0.2226], ["As", 0.875, 0.125, 0.2226], ["As", 0.625, 0.875, 0.2226], ["As", 0.875, 0.625, 0.2226], ["In", 0.0, 0.25, 0.1781], ["In", 0.25, 0.0, 0.1781], ["In", 0.0, 0.75, 0.1781], ["In", 0.25, 0.5, 0.1781], ["In", 0.5, 0.25, 0.1781], ["In", 0.75, 0.0, 0.1781], ["In", 0.5, 0.75, 0.1781], ["In", 0.75, 0.5, 0.1781], ["As", 0.125, 0.125, 0.1335], ["As", 0.375, 0.375, 0.1335], ["As", 0.125, 0.625, 0.1335], ["As", 0.375, 0.875, 0.1335], ["As", 0.625, 0.125, 0.1335], ["As", 0.875, 0.375, 0.1335], ["As", 0.625, 0.625, 0.1335], ["As", 0.875, 0.875, 0.1335], ["In", 0.9988, 0.999, 0.0893], ["In", 0.2528, 0.2482, 0.0889], ["In", 0.0028, 0.5004, 0.0896], ["In", 0.2606, 0.7392, 0.0895], ["In", 0.505, 0.9981, 0.0889], ["In", 0.7397, 0.2566, 0.0891], ["In", 0.497, 0.4999, 0.0851], ["In", 0.7473, 0.755, 0.089], ["As", 0.139, 0.3843, 0.0445], ["As", 0.3794, 0.1207, 0.0438], ["As", 0.119, 0.8559, 0.0493], ["As", 0.3798, 0.629, 0.0371], ["As", 0.6152, 0.3651, 0.0373], ["As", 0.8675, 0.1299, 0.046], ["As", 0.6416, 0.892, 0.0407], ["As", 0.8731, 0.6271, 0.0469], ["In", 0.9719, 0.2871, 0.012], ["In", 0.2578, 0.9706, 0.0112], ["In", 0.0139, 0.7238, 0.0005], ["In", 0.2335, 0.5129, 0.9876], ["In", 0.5039, 0.2199, 0.9895], ["In", 0.7446, 0.0416, 0.9904], ["In", 0.5062, 0.7821, 0.9965], ["In", 0.7584, 0.4977, 0.0029], ["O", 0.5133, 0.6459, 0.6995], ["O", 0.2947, 0.2488, 0.6402], ["Zn", 0.1037, 0.8964, 0.6881], ["Y", 0.1309, 0.4406, 0.8387], ["O", 0.8326, 0.2178, 0.5881], ["O", 0.3818, 0.2642, 0.9515], ["Y", 0.0232, 0.7646, 0.8926], ["O", 0.6174, 0.2823, 0.6134], ["O", 0.0482, 0.3947, 0.7387], ["Y", 0.6029, 0.268, 0.8572], ["O", 0.4542, 0.9274, 0.5556], ["O", 0.385, 0.982, 0.893], ["O", 0.8787, 0.3971, 0.9777], ["O", 0.7132, 0.9356, 0.8894], ["O", 0.012, 0.2117, 0.6904], ["O", 0.9362, 0.9309, 0.5513], ["O", 0.7622, 0.665, 0.8175], ["Y", 0.6727, 0.2074, 0.5554], ["O", 0.3387, 0.9549, 0.4716], ["O", 0.3062, 0.0903, 0.5794], ["Y", 0.7714, 0.4951, 0.6916], ["Y", 0.312, 0.9209, 0.6045], ["Y", 0.9966, 0.9412, 0.787], ["O", 0.5447, 0.0948, 0.8591], ["O", 0.6956, 0.8516, 0.505], ["Y", 0.7302, 0.471, 0.5089], ["O", 0.3038, 0.5057, 0.8639], ["O", 0.2229, 0.1633, 0.7225], ["Zn", 0.3156, 0.7355, 0.9483], ["O", 0.9556, 0.5071, 0.8202], ["O", 0.7812, 0.2232, 0.8869], ["O", 0.2024, 0.5873, 0.5905], ["Y", 0.5541, 0.9811, 0.9117], ["O", 0.3918, 0.5773, 0.5394], ["Zn", 0.4536, 0.7127, 0.7473], ["Y", 0.9435, 0.1056, 0.5436], ["Zn", 0.7578, 0.9144, 0.7542], ["O", 0.8198, 0.5262, 0.7529], ["O", 0.5976, 0.4817, 0.555], ["O", 0.6976, 0.9321, 0.8021], ["Y", 0.5411, 0.0186, 0.7908], ["Y", 0.187, 0.5243, 0.7313], ["O", 0.3044, 0.4238, 0.697], ["Zn", 0.5306, 0.887, 0.507], ["O", 0.4234, 0.503, 0.6259], ["Zn", 0.9439, 0.5897, 0.5272], ["O", 0.3835, 0.4004, 0.4718], ["Zn", 0.013, 0.373, 0.6822], ["Y", 0.2159, 0.5526, 0.5277], ["O", 0.5341, 0.0867, 0.7329], ["O", 0.637, 0.7413, 0.5768], ["O", 0.0331, 0.2634, 0.5378], ["Y", 0.8694, 0.0986, 0.6978], ["O", 0.4654, 0.7621, 0.4853], ["Y", 0.1466, 0.1479, 0.6546], ["O", 0.0705, 0.5785, 0.8878], ["Zn", 0.715, 0.7282, 0.9319], ["O", 0.1977, 0.4019, 0.9393], ["O", 0.8396, 0.8514, 0.614], ["O", 0.365, 0.0549, 0.7984], ["O", 0.2089, 0.7676, 0.9072], ["O", 0.1607, 0.8542, 0.5764], ["O", 0.22, 0.5074, 0.7916], ["Zn", 0.36, 0.6283, 0.5941], ["O", 0.8605, 0.0643, 0.9442], ["O", 0.3018, 0.6692, 0.7369], ["O", 0.4877, 0.5963, 0.7899], ["O", 0.083, 0.5873, 0.9742], ["Zn", 0.0115, 0.6401, 0.6802], ["O", 0.6573, 0.3086, 0.5017], ["O", 0.0587, 0.9542, 0.8908], ["Y", 0.2265, 0.9503, 0.9135], ["O", 0.8645, 0.3883, 0.4662], ["O", 0.8808, 0.4544, 0.5486], ["O", 0.2682, 0.1814, 0.4988], ["O", 0.926, 0.8388, 0.4731], ["O", 0.8839, 0.8254, 0.7483], ["Y", 0.5912, 0.9106, 0.5981], ["O", 0.601, 0.0961, 0.9628], ["Y", 0.8576, 0.3586, 0.8493], ["Y", 0.0142, 0.9253, 0.6115], ["O", 0.8517, 0.648, 0.6803], ["Zn", 0.8915, 0.2237, 0.9277], ["Zn", 0.3308, 0.2619, 0.7024], ["O", 0.1435, 0.9101, 0.7431], ["O", 0.6611, 0.1841, 0.7935], ["O", 0.8358, 0.7263, 0.8957], ["O", 0.1687, 0.0407, 0.9656], ["Y", 0.5497, 0.944, 0.6973], ["Zn", 0.6966, 0.4741, 0.9179], ["Zn", 0.9227, 0.4192, 0.7709], ["Zn", 0.9943, 0.9787, 0.943], ["O", 0.0615, 0.7688, 0.6506], ["O", 0.5764, 0.3887, 0.9092], ["O", 0.6204, 0.4293, 0.7333], ["Y", 0.7851, 0.8343, 0.8437], ["O", 0.6939, 0.5874, 0.9572], ["Zn", 0.9724, 0.3694, 0.5068], ["O", 0.4798, 0.0113, 0.6381], ["Y", 0.2022, 0.2206, 0.947], ["Zn", 0.1097, 0.7092, 0.601], ["O", 0.9894, 0.7091, 0.5579], ["O", 0.1419, 0.2764, 0.8156], ["Y", 0.6547, 0.5317, 0.7879], ["O", 0.2095, 0.1384, 0.8912], ["Y", 0.8216, 0.825, 0.6745], ["O", 0.4264, 0.2964, 0.8593], ["Y", 0.4572, 0.1889, 0.6267], ["Y", 0.5595, 0.677, 0.641], ["Y", 0.547, 0.6581, 0.5279], ["O", 0.0237, 0.2463, 0.9558], ["Zn", 0.8003, 0.0617, 0.883], ["O", 0.6353, 0.5106, 0.652], ["O", 0.9145, 0.0783, 0.7565], ["Y", 0.9201, 0.6663, 0.7766], ["O", 0.1977, 0.7172, 0.4995], ["Zn", 0.1935, 0.767, 0.743], ["O", 0.0581, 0.1001, 0.5959], ["O", 0.803, 0.1348, 0.5027], ["O", 0.0987, 0.5071, 0.6681], ["Zn", 0.8467, 0.5962, 0.86], ["Zn", 0.2255, 0.6042, 0.8974], ["O", 0.9606, 0.9637, 0.6725], ["Y", 0.3992, 0.4072, 0.9081], ["O", 0.5059, 0.8628, 0.7503], ["Zn", 0.2465, 0.0446, 0.7633], ["O", 0.0541, 0.5093, 0.4948], ["O", 0.4827, 0.2264, 0.557], ["O", 0.4823, 0.2779, 0.6865], ["O", 0.0627, 0.6624, 0.7366], ["O", 0.7333, 0.9705, 0.7042], ["Y", 0.8134, 0.7914, 0.5564], ["Y", 0.1939, 0.2282, 0.5651], ["Y", 0.0693, 0.2188, 0.7592], ["O", 0.1157, 0.0672, 0.7989], ["Y", 0.0636, 0.1509, 0.8528], ["O", 0.5957, 0.5544, 0.4791], ["O", 0.8435, 0.4803, 0.8983], ["Y", 0.9466, 0.3511, 0.5946], ["O", 0.8978, 0.0502, 0.8373], ["Zn", 0.3588, 0.5464, 0.8115], ["Zn", 0.7555, 0.2748, 0.6399], ["O", 0.1951, 0.9739, 0.6509], ["O", 0.0678, 0.0205, 0.4937], ["O", 0.9881, 0.8235, 0.9538], ["O", 0.9109, 0.274, 0.7954], ["O", 0.3557, 0.865, 0.9743], ["O", 0.4129, 0.7629, 0.6149], ["O", 0.9637, 0.7946, 0.8277], ["Y", 0.3636, 0.1305, 0.8544], ["Y", 0.4455, 0.3934, 0.5324], ["O", 0.6914, 0.4101, 0.8305], ["O", 0.5853, 0.8108, 0.9434], ["O", 0.5556, 0.0423, 0.4873], ["O", 0.673, 0.032, 0.5635], ["O", 0.0117, 0.3196, 0.8813], ["Y", 0.0118, 0.4517, 0.9316], ["Y", 0.24, 0.4353, 0.6331], ["Zn", 0.2118, 0.0417, 0.4783], ["Y", 0.6146, 0.2425, 0.7321], ["Zn", 0.7118, 0.0083, 0.5065], ["Y", 0.4118, 0.0844, 0.528], ["O", 0.7471, 0.228, 0.692], ["O", 0.7991, 0.6473, 0.5089], ["O", 0.2744, 0.3862, 0.5551], ["O", 0.1084, 0.3194, 0.6161], ["Y", 0.0692, 0.8378, 0.5191], ["O", 0.8716, 0.3917, 0.6515], ["Zn", 0.5784, 0.438, 0.6078], ["O", 0.3349, 0.5841, 0.9426], ["Y", 0.4823, 0.4721, 0.6931], ["Zn", 0.8124, 0.1385, 0.7976], ["O", 0.637, 0.8279, 0.6561]]}, "structure_after_r2scan": {"lattice_angstrom": [[12.219, 0.0, 0.0], [0.0, 12.219, 0.0], [0.0, 0.0, 34.312]], "sites_fractional": [["In", 0.9833, 0.9724, 0.4402], ["In", 0.2833, 0.2811, 0.4488], ["In", 0.9844, 0.4965, 0.4369], ["In", 0.3115, 0.7783, 0.4613], ["In", 0.4821, 0.0016, 0.4332], ["In", 0.7595, 0.2478, 0.4565], ["In", 0.4984, 0.4949, 0.4359], ["In", 0.7767, 0.7613, 0.4609], ["As", 0.1287, 0.3705, 0.4029], ["As", 0.3667, 0.1428, 0.396], ["As", 0.1425, 0.8657, 0.4045], ["As", 0.3684, 0.6348, 0.4026], ["As", 0.6355, 0.3629, 0.401], ["As", 0.8668, 0.1215, 0.4038], ["As", 0.629, 0.8648, 0.4049], ["As", 0.8646, 0.6389, 0.4013], ["In", 0.9973, 0.2439, 0.3577], ["In", 0.2437, 0.9969, 0.3562], ["In", 0.0064, 0.755, 0.3579], ["In", 0.2504, 0.5032, 0.3572], ["In", 0.5069, 0.2562, 0.3542], ["In", 0.7434, 0.9945, 0.3574], ["In", 0.5013, 0.7493, 0.3572], ["In", 0.7487, 0.4997, 0.357], ["As", 0.125, 0.125, 0.3116], ["As", 0.375, 0.375, 0.3116], ["As", 0.125, 0.625, 0.3116], ["As", 0.375, 0.875, 0.3116], ["As", 0.625, 0.125, 0.3116], ["As", 0.875, 0.375, 0.3116], ["As", 0.625, 0.625, 0.3116], ["As", 0.875, 0.875, 0.3116], ["In", 0.0, 0.0, 0.2671], ["In", 0.25, 0.25, 0.2671], ["In", 0.0, 0.5, 0.2671], ["In", 0.25, 0.75, 0.2671], ["In", 0.5, 0.0, 0.2671], ["In", 0.75, 0.25, 0.2671], ["In", 0.5, 0.5, 0.2671], ["In", 0.75, 0.75, 0.2671], ["As", 0.125, 0.375, 0.2226], ["As", 0.375, 0.125, 0.2226], ["As", 0.125, 0.875, 0.2226], ["As", 0.375, 0.625, 0.2226], ["As", 0.625, 0.375, 0.2226], ["As", 0.875, 0.125, 0.2226], ["As", 0.625, 0.875, 0.2226], ["As", 0.875, 0.625, 0.2226], ["In", 0.0, 0.25, 0.1781], ["In", 0.25, 0.0, 0.1781], ["In", 0.0, 0.75, 0.1781], ["In", 0.25, 0.5, 0.1781], ["In", 0.5, 0.25, 0.1781], ["In", 0.75, 0.0, 0.1781], ["In", 0.5, 0.75, 0.1781], ["In", 0.75, 0.5, 0.1781], ["As", 0.125, 0.125, 0.1335], ["As", 0.375, 0.375, 0.1335], ["As", 0.125, 0.625, 0.1335], ["As", 0.375, 0.875, 0.1335], ["As", 0.625, 0.125, 0.1335], ["As", 0.875, 0.375, 0.1335], ["As", 0.625, 0.625, 0.1335], ["As", 0.875, 0.875, 0.1335], ["In", 0.999, 0.9985, 0.0888], ["In", 0.2506, 0.2497, 0.0887], ["In", 0.0024, 0.5001, 0.0892], ["In", 0.2597, 0.7397, 0.0884], ["In", 0.5059, 0.9971, 0.0893], ["In", 0.7407, 0.2555, 0.0885], ["In", 0.4964, 0.5002, 0.0852], ["In", 0.7484, 0.7529, 0.0888], ["As", 0.1349, 0.3833, 0.0431], ["As", 0.3816, 0.1236, 0.046], ["As", 0.1184, 0.8575, 0.0479], ["As", 0.3779, 0.6252, 0.0366], ["As", 0.6114, 0.3634, 0.0379], ["As", 0.865, 0.1261, 0.0453], ["As", 0.6398, 0.8889, 0.0414], ["As", 0.8702, 0.6227, 0.0462], ["In", 0.9692, 0.2821, 0.0102], ["In", 0.2628, 0.9753, 0.0123], ["In", 0.0068, 0.7267, 0.0], ["In", 0.2247, 0.515, 0.9863], ["In", 0.4938, 0.2249, 0.9892], ["In", 0.7288, 0.0416, 0.9919], ["In", 0.5047, 0.7782, 0.9969], ["In", 0.7523, 0.4934, 0.002], ["O", 0.5138, 0.6495, 0.7005], ["O", 0.2893, 0.252, 0.6397], ["Zn", 0.098, 0.9021, 0.689], ["Y", 0.1195, 0.454, 0.8379], ["O", 0.8289, 0.2207, 0.5889], ["O", 0.3712, 0.2741, 0.9527], ["Y", 0.0115, 0.7673, 0.8924], ["O", 0.6125, 0.2862, 0.6139], ["O", 0.0408, 0.4051, 0.7387], ["Y", 0.5916, 0.2735, 0.8576], ["O", 0.4495, 0.9273, 0.5551], ["O", 0.3726, 0.9857, 0.8949], ["O", 0.8612, 0.3804, 0.9745], ["O", 0.7043, 0.9433, 0.8891], ["O", 0.0062, 0.2193, 0.691], ["O", 0.9342, 0.9339, 0.5512], ["O", 0.7501, 0.6726, 0.8167], ["Y", 0.6696, 0.2142, 0.5561], ["O", 0.3373, 0.9545, 0.4696], ["O", 0.3066, 0.0931, 0.5798], ["Y", 0.7646, 0.4988, 0.6921], ["Y", 0.309, 0.9246, 0.6053], ["Y", 0.9878, 0.9496, 0.7878], ["O", 0.5347, 0.0984, 0.8598], ["O", 0.6952, 0.8554, 0.5061], ["Y", 0.7296, 0.4732, 0.5088], ["O", 0.2944, 0.5148, 0.8638], ["O", 0.2166, 0.1694, 0.7223], ["Zn", 0.3073, 0.745, 0.9492], ["O", 0.943, 0.517, 0.8201], ["O", 0.7678, 0.2341, 0.8879], ["O", 0.2, 0.5928, 0.5915], ["Y", 0.5431, 0.9838, 0.9124], ["O", 0.3891, 0.5814, 0.5394], ["Zn", 0.4478, 0.7196, 0.7467], ["Y", 0.9427, 0.1088, 0.5434], ["Zn", 0.7582, 0.9361, 0.7539], ["O", 0.8098, 0.5335, 0.7531], ["O", 0.5958, 0.4835, 0.5547], ["O", 0.6934, 0.9441, 0.802], ["Y", 0.5329, 0.0232, 0.7907], ["Y", 0.1802, 0.5333, 0.7306], ["O", 0.2978, 0.4299, 0.697], ["Zn", 0.5294, 0.8892, 0.5072], ["O", 0.4188, 0.5058, 0.6258], ["Zn", 0.9415, 0.5924, 0.5275], ["O", 0.3878, 0.3986, 0.471], ["Zn", 0.0066, 0.3811, 0.6824], ["Y", 0.2122, 0.5569, 0.5291], ["O", 0.5299, 0.0917, 0.733], ["O", 0.6351, 0.7436, 0.5775], ["O", 0.0325, 0.2655, 0.5381], ["Y", 0.8625, 0.1074, 0.6969], ["O", 0.4668, 0.7631, 0.4852], ["Y", 0.1399, 0.1526, 0.6554], ["O", 0.0621, 0.5854, 0.8877], ["Zn", 0.7107, 0.7312, 0.9325], ["O", 0.1894, 0.4081, 0.9377], ["O", 0.8366, 0.8582, 0.6144], ["O", 0.3559, 0.0579, 0.7989], ["O", 0.1979, 0.7756, 0.9095], ["O", 0.1573, 0.8579, 0.5769], ["O", 0.2082, 0.5267, 0.7914], ["Zn", 0.3583, 0.6334, 0.5947], ["O", 0.8387, 0.0749, 0.9456], ["O", 0.2956, 0.6782, 0.7336], ["O", 0.4782, 0.6038, 0.7897], ["O", 0.0712, 0.5868, 0.9746], ["Zn", 0.0027, 0.6453, 0.6797], ["O", 0.6583, 0.3109, 0.5013], ["O", 0.0409, 0.9536, 0.8924], ["Y", 0.2098, 0.9604, 0.914], ["O", 0.8655, 0.3895, 0.4659], ["O", 0.8794, 0.4559, 0.5485], ["O", 0.2706, 0.1814, 0.4993], ["O", 0.9265, 0.839, 0.4722], ["O", 0.877, 0.8347, 0.7478], ["Y", 0.5855, 0.9131, 0.5984], ["O", 0.5875, 0.0979, 0.9635], ["Y", 0.8462, 0.3656, 0.8494], ["Y", 0.0113, 0.9312, 0.6119], ["O", 0.8428, 0.6542, 0.6808], ["Zn", 0.8614, 0.239, 0.9341], ["Zn", 0.3249, 0.2672, 0.7014], ["O", 0.1362, 0.9166, 0.7444], ["O", 0.6501, 0.1927, 0.7947], ["O", 0.8264, 0.7309, 0.8948], ["O", 0.1845, 0.0534, 0.9673], ["Y", 0.5447, 0.9493, 0.6974], ["Zn", 0.6865, 0.4795, 0.9172], ["Zn", 0.9145, 0.4271, 0.7712], ["Zn", 0.9539, 0.9741, 0.9384], ["O", 0.0546, 0.7752, 0.651], ["O", 0.5648, 0.3949, 0.9098], ["O", 0.6116, 0.4343, 0.7338], ["Y", 0.7729, 0.8393, 0.8432], ["O", 0.6886, 0.5904, 0.9582], ["Zn", 0.972, 0.3726, 0.5073], ["O", 0.475, 0.0147, 0.638], ["Y", 0.1936, 0.2257, 0.9456], ["Zn", 0.1063, 0.7138, 0.6021], ["O", 0.9867, 0.7116, 0.5584], ["O", 0.1352, 0.2908, 0.8139], ["Y", 0.6449, 0.5387, 0.7879], ["O", 0.1959, 0.1418, 0.8898], ["Y", 0.8172, 0.8325, 0.6751], ["O", 0.4141, 0.2988, 0.8607], ["Y", 0.4529, 0.1922, 0.6267], ["Y", 0.559, 0.6818, 0.6418], ["Y", 0.5464, 0.6596, 0.5286], ["O", 0.0144, 0.2476, 0.9529], ["Zn", 0.7866, 0.0731, 0.8818], ["O", 0.6298, 0.5138, 0.6522], ["O", 0.895, 0.0782, 0.7563], ["Y", 0.9093, 0.6757, 0.7755], ["O", 0.1965, 0.7206, 0.5], ["Zn", 0.1839, 0.7716, 0.7428], ["O", 0.0562, 0.1051, 0.5959], ["O", 0.8013, 0.1363, 0.5033], ["O", 0.0928, 0.5144, 0.6676], ["Zn", 0.837, 0.6018, 0.8587], ["Zn", 0.2173, 0.6133, 0.8978], ["O", 0.9573, 0.9728, 0.6726], ["Y", 0.3877, 0.4137, 0.9079], ["O", 0.4994, 0.87, 0.7508], ["Zn", 0.2376, 0.0506, 0.7636], ["O", 0.0526, 0.513, 0.4947], ["O", 0.4794, 0.233, 0.557], ["O", 0.4773, 0.2825, 0.6864], ["O", 0.0539, 0.6698, 0.7362], ["O", 0.7273, 0.9801, 0.7023], ["Y", 0.8117, 0.7935, 0.5578], ["Y", 0.1926, 0.2313, 0.5664], ["Y", 0.0658, 0.2302, 0.7585], ["O", 0.1039, 0.0802, 0.7977], ["Y", 0.0527, 0.1702, 0.8512], ["O", 0.5962, 0.5579, 0.4789], ["O", 0.8337, 0.4873, 0.8982], ["Y", 0.9433, 0.3537, 0.595], ["O", 0.8913, 0.0674, 0.8385], ["Zn", 0.3488, 0.5574, 0.8119], ["Zn", 0.7508, 0.2821, 0.6401], ["O", 0.1884, 0.9785, 0.6508], ["O", 0.0688, 0.0209, 0.493], ["O", 0.9679, 0.8244, 0.954], ["O", 0.9049, 0.2811, 0.7958], ["O", 0.3585, 0.8649, 0.9778], ["O", 0.4125, 0.7677, 0.6157], ["O", 0.9521, 0.8022, 0.8276], ["Y", 0.3545, 0.1318, 0.8552], ["Y", 0.4412, 0.3982, 0.5325], ["O", 0.68, 0.4172, 0.8309], ["O", 0.5825, 0.8145, 0.9443], ["O", 0.5534, 0.0435, 0.4866], ["O", 0.6597, 0.0401, 0.5633], ["O", 0.0072, 0.3371, 0.8787], ["Y", 0.0037, 0.455, 0.9297], ["Y", 0.2349, 0.441, 0.6335], ["Zn", 0.2129, 0.0447, 0.4774], ["Y", 0.608, 0.2491, 0.7328], ["Zn", 0.7075, 0.0125, 0.5077], ["Y", 0.4131, 0.0877, 0.5289], ["O", 0.7428, 0.2403, 0.6932], ["O", 0.7973, 0.6497, 0.5091], ["O", 0.2699, 0.3909, 0.5544], ["O", 0.1047, 0.3241, 0.6164], ["Y", 0.0674, 0.8402, 0.5197], ["O", 0.8672, 0.3991, 0.6512], ["Zn", 0.572, 0.4417, 0.608], ["O", 0.3246, 0.5927, 0.943], ["Y", 0.4763, 0.477, 0.6932], ["Zn", 0.8025, 0.1487, 0.7979], ["O", 0.6335, 0.8336, 0.6564]]}, "definitions": "The barrier for holes is the channel's valence edge less the insulator's, and that for electrons is the insulator's conduction edge less the channel's. By our own rule, the glass's valence edge passes over one filled level for every 20 anions, which in oxides usually puts it 0.2 to 0.7 eV under the highest, and with nitrogen can put it further. Its conduction edge passes over up to as many empty levels that are spread over fewer than ten atoms.", "run_times": ["r²SCAN and HSE06 on the channel's crystal in our DFT code (8 atoms): 52 s on 16 vCPUs (AMD EPYC).", "melt, quench and vibrations of the glass with PET-MAD, 6 runs (108 atoms): 1,004 to 2,085 s each on 4 vCPUs (AMD EPYC, Intel Xeon).", "r²SCAN relaxation of the glass in our DFT code, 6 runs (108 atoms): 96 to 757 s each on 16 vCPUs (AMD EPYC, Intel Xeon).", "levels of the glass in our DFT code, once with HSE06 and twice with dielectric-dependent PBE0, 6 runs (108 atoms): 250 to 491 s each on 16 vCPUs (AMD EPYC, Intel Xeon).", "melt and quench of the insulator on the channel with PET-MAD, 10 runs (261 atoms): 808 to 1,830 s each on 16 vCPUs (AMD EPYC, Intel Xeon).", "r²SCAN relaxation of the stack in our DFT code, 10 runs (261 atoms): 241 to 1,150 s each on 16 vCPUs (AMD EPYC, Intel Xeon)."]}